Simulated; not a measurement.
{"series": "Responses to fields and strains: GaN with 4 X on cation sites and 4 Zr on cation sites, in a cell of 48 formula units, as a film at -2% strain", "what_changes": "the element X", "about": "These values are gathered from the members' own records, and the series may have further members that aren't given here. A pair of members is compared in the methods that have both. The methods disagree on it if two put it in opposite orders, each by more than any stated margin, and it's otherwise too close to tell if one is within that margin. Signs are counted likewise. A percentage is null where the mean size is within the margin. Agreement between methods doesn't show that they're right.", "quantities": [{"quantity": "the wurtzite phase's static permittivity along c", "methods_and_checks": ["DFT, for one domain at 0 K, from structures that the learned potential PET-MAD proposed. Each functional has its own relaxations. Against measurements, the static permittivity of stress-free cells in r²SCAN+rVV10 had errors of +0 to +1% (2 values) in GaN."], "members": [{"member": "Mg", "r²SCAN+rVV10": 11.7, "r²SCAN": 11.79, "PBEsol": 12.46, "LDA": 12.03}, {"member": "Ca", "r²SCAN+rVV10": 12.17, "r²SCAN": 12.3, "PBEsol": 12.94, "LDA": 12.46}, {"member": "Zn", "r²SCAN+rVV10": 12.13, "r²SCAN": 12.23, "PBEsol": 12.83, "LDA": 12.37}], "agreement": {"margin": 0.05, "all methods": {"on_each_member's_sign": {"agree": 3, "disagree": 0}, "on_each_pair's_order": {"agree": 2, "disagree": 0, "too_close_to_tell": 1}}, "r²SCAN against r²SCAN+rVV10": {"on_each_member's_sign": {"agree": 3, "disagree": 0}, "on_each_pair's_order": {"agree": 2, "disagree": 0, "too_close_to_tell": 1}, "mean_difference": 0.107, "mean_absolute_difference_as_percent_of_the_mean_size": 0.9, "mean_absolute_difference_in_changes_between_members_as_percent_of_their_mean_size": 8.5}, "PBEsol against r²SCAN+rVV10": {"on_each_member's_sign": {"agree": 3, "disagree": 0}, "on_each_pair's_order": {"agree": 2, "disagree": 0, "too_close_to_tell": 1}, "mean_difference": 0.743, "mean_absolute_difference_as_percent_of_the_mean_size": 6.2, "mean_absolute_difference_in_changes_between_members_as_percent_of_their_mean_size": 14.9}, "LDA against r²SCAN+rVV10": {"on_each_member's_sign": {"agree": 3, "disagree": 0}, "on_each_pair's_order": {"agree": 2, "disagree": 0, "too_close_to_tell": 1}, "mean_difference": 0.287, "mean_absolute_difference_as_percent_of_the_mean_size": 2.4, "mean_absolute_difference_in_changes_between_members_as_percent_of_their_mean_size": 19.1}}}, {"quantity": "the wurtzite phase's e33, in C/m²", "methods_and_checks": ["DFT, for one domain at 0 K, from structures that the learned potential PET-MAD proposed. Each functional has its own relaxations. This quantity wasn't checked against measurements in GaN."], "members": [{"member": "Mg", "r²SCAN+rVV10": 0.92, "r²SCAN": 0.85, "PBEsol": 0.9, "LDA": 0.99}, {"member": "Ca", "r²SCAN+rVV10": 0.75, "r²SCAN": 0.69, "PBEsol": 0.73, "LDA": 0.8}, {"member": "Zn", "r²SCAN+rVV10": 0.86, "r²SCAN": 0.78, "PBEsol": 0.81, "LDA": 0.9}], "agreement": {"margin": 0.015, "all methods": {"on_each_member's_sign": {"agree": 3, "disagree": 0}, "on_each_pair's_order": {"agree": 3, "disagree": 0}}, "r²SCAN against r²SCAN+rVV10": {"on_each_member's_sign": {"agree": 3, "disagree": 0}, "on_each_pair's_order": {"agree": 3, "disagree": 0}, "mean_difference": -0.07, "mean_absolute_difference_as_percent_of_the_mean_size": 8.3, "mean_absolute_difference_in_changes_between_members_as_percent_of_their_mean_size": 11.8}, "PBEsol against r²SCAN+rVV10": {"on_each_member's_sign": {"agree": 3, "disagree": 0}, "on_each_pair's_order": {"agree": 3, "disagree": 0}, "mean_difference": -0.03, "mean_absolute_difference_as_percent_of_the_mean_size": 3.6, "mean_absolute_difference_in_changes_between_members_as_percent_of_their_mean_size": 17.6}, "LDA against r²SCAN+rVV10": {"on_each_member's_sign": {"agree": 3, "disagree": 0}, "on_each_pair's_order": {"agree": 3, "disagree": 0}, "mean_difference": 0.0533, "mean_absolute_difference_as_percent_of_the_mean_size": 6.3, "mean_absolute_difference_in_changes_between_members_as_percent_of_their_mean_size": 17.6}}}, {"quantity": "the wurtzite phase's d33 with its plane clamped, in pm/V", "methods_and_checks": ["DFT, for one domain at 0 K, from structures that the learned potential PET-MAD proposed. Each functional has its own relaxations. This quantity wasn't checked against measurements in GaN."], "members": [{"member": "Mg", "r²SCAN+rVV10": 2.55, "r²SCAN": 2.38, "PBEsol": 2.65, "LDA": 2.72}, {"member": "Ca", "r²SCAN+rVV10": 2.24, "r²SCAN": 2.08, "PBEsol": 2.3, "LDA": 2.37}, {"member": "Zn", "r²SCAN+rVV10": 2.28, "r²SCAN": 2.1, "PBEsol": 2.28, "LDA": 2.36}], "agreement": {"margin": 0.05, "all methods": {"on_each_member's_sign": {"agree": 3, "disagree": 0}, "on_each_pair's_order": {"agree": 2, "disagree": 0, "too_close_to_tell": 1}}, "r²SCAN against r²SCAN+rVV10": {"on_each_member's_sign": {"agree": 3, "disagree": 0}, "on_each_pair's_order": {"agree": 2, "disagree": 0, "too_close_to_tell": 1}, "mean_difference": -0.17, "mean_absolute_difference_as_percent_of_the_mean_size": 7.2, "mean_absolute_difference_in_changes_between_members_as_percent_of_their_mean_size": 6.5}, "PBEsol against r²SCAN+rVV10": {"on_each_member's_sign": {"agree": 3, "disagree": 0}, "on_each_pair's_order": {"agree": 2, "disagree": 0, "too_close_to_tell": 1}, "mean_difference": 0.0533, "mean_absolute_difference_as_percent_of_the_mean_size": 2.3, "mean_absolute_difference_in_changes_between_members_as_percent_of_their_mean_size": 32.3}, "LDA against r²SCAN+rVV10": {"on_each_member's_sign": {"agree": 3, "disagree": 0}, "on_each_pair's_order": {"agree": 2, "disagree": 0, "too_close_to_tell": 1}, "mean_difference": 0.127, "mean_absolute_difference_as_percent_of_the_mean_size": 5.4, "mean_absolute_difference_in_changes_between_members_as_percent_of_their_mean_size": 29.0}}}, {"quantity": "the wurtzite phase's thickness coupling kt², in %", "methods_and_checks": ["DFT, for one domain at 0 K, from structures that the learned potential PET-MAD proposed. Each functional has its own relaxations. This quantity wasn't checked against measurements in GaN."], "members": [{"member": "Mg", "r²SCAN+rVV10": 2.2, "r²SCAN": 1.9, "PBEsol": 2.1, "LDA": 2.5}, {"member": "Ca", "r²SCAN+rVV10": 1.5, "r²SCAN": 1.3, "PBEsol": 1.4, "LDA": 1.7}, {"member": "Zn", "r²SCAN+rVV10": 1.8, "r²SCAN": 1.5, "PBEsol": 1.6, "LDA": 1.9}], "agreement": {"margin": 0.15, "all methods": {"on_each_member's_sign": {"agree": 3, "disagree": 0}, "on_each_pair's_order": {"agree": 3, "disagree": 0}}, "r²SCAN against r²SCAN+rVV10": {"on_each_member's_sign": {"agree": 3, "disagree": 0}, "on_each_pair's_order": {"agree": 3, "disagree": 0}, "mean_difference": -0.267, "mean_absolute_difference_as_percent_of_the_mean_size": 14.5, "mean_absolute_difference_in_changes_between_members_as_percent_of_their_mean_size": 14.3}, "PBEsol against r²SCAN+rVV10": {"on_each_member's_sign": {"agree": 3, "disagree": 0}, "on_each_pair's_order": {"agree": 3, "disagree": 0}, "mean_difference": -0.133, "mean_absolute_difference_as_percent_of_the_mean_size": 7.3, "mean_absolute_difference_in_changes_between_members_as_percent_of_their_mean_size": 14.3}, "LDA against r²SCAN+rVV10": {"on_each_member's_sign": {"agree": 3, "disagree": 0}, "on_each_pair's_order": {"agree": 3, "disagree": 0}, "mean_difference": 0.2, "mean_absolute_difference_as_percent_of_the_mean_size": 10.9, "mean_absolute_difference_in_changes_between_members_as_percent_of_their_mean_size": 28.6}}}, {"quantity": "the wurtzite phase's C33, in GPa", "methods_and_checks": ["DFT, for one domain at 0 K, from structures that the learned potential PET-MAD proposed. Each functional has its own relaxations. Against measurements, the stiffness of stress-free cells in r²SCAN+rVV10 had errors of −2 to +5% (5 values) in GaN."], "members": [{"member": "Mg", "r²SCAN+rVV10": 362.0, "r²SCAN": 358.0, "PBEsol": 341.0, "LDA": 364.0}, {"member": "Ca", "r²SCAN+rVV10": 335.0, "r²SCAN": 331.0, "PBEsol": 317.0, "LDA": 337.0}, {"member": "Zn", "r²SCAN+rVV10": 375.0, "r²SCAN": 371.0, "PBEsol": 356.0, "LDA": 380.0}], "agreement": {"margin": 1.5, "all methods": {"on_each_member's_sign": {"agree": 3, "disagree": 0}, "on_each_pair's_order": {"agree": 3, "disagree": 0}}, "r²SCAN against r²SCAN+rVV10": {"on_each_member's_sign": {"agree": 3, "disagree": 0}, "on_each_pair's_order": {"agree": 3, "disagree": 0}, "mean_difference": -4.0, "mean_absolute_difference_as_percent_of_the_mean_size": 1.1, "mean_absolute_difference_in_changes_between_members_as_percent_of_their_mean_size": 0.0}, "PBEsol against r²SCAN+rVV10": {"on_each_member's_sign": {"agree": 3, "disagree": 0}, "on_each_pair's_order": {"agree": 3, "disagree": 0}, "mean_difference": -19.3, "mean_absolute_difference_as_percent_of_the_mean_size": 5.4, "mean_absolute_difference_in_changes_between_members_as_percent_of_their_mean_size": 7.5}, "LDA against r²SCAN+rVV10": {"on_each_member's_sign": {"agree": 3, "disagree": 0}, "on_each_pair's_order": {"agree": 3, "disagree": 0}, "mean_difference": 3.0, "mean_absolute_difference_as_percent_of_the_mean_size": 0.8, "mean_absolute_difference_in_changes_between_members_as_percent_of_their_mean_size": 7.5}}}]}